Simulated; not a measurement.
{"material": "amorphous La₆₀Hf₄₀ oxide", "nominal_atomic_percent": {"Hf": 14.81, "La": 22.22, "O": 62.96}, "how_its_cells_were_made": "The learned potential PET-MAD-S 1.6 cooled 6 melts of about 99 atoms (starting temperature 4400 to 4500 K) at 97 to 300 K/ps, with its pressure corrected to DFT's, to 45% of their starting temperature, and then to 300 K in a few ps. VASP, in r²SCAN+rVV10 without spin, then relaxed each glass's atoms and volume at 0 K. Springs kept the hot anions from pairing. So fast a quench leaves more disorder than a real glass has, and the composition may really crystallise or unmix.", "cell": "Number 5 of 6. One cell's values scatter about the glass's.", "atoms_in_the_cell": {"Hf": 15, "La": 22, "O": 63}, "structure": {"method": "A learned potential's quench, last relaxed in r²SCAN+rVV10 by our DFT code.", "cubic_cell_side_angstrom": 11.475, "positions_angstrom": {"Hf": [[4.46, 9.82, 7.04], [9.66, 3.89, 11.12], [9.84, 8.02, 6.8], [7.44, 11.47, 6.35], [7.58, 10.23, 9.21], [4.9, 9.58, 10.9], [6.53, 7.56, 6.45], [0.41, 7.42, 3.71], [6.14, 4.43, 0.02], [7.42, 1.98, 3.79], [5.66, 4.81, 3.77], [10.66, 1.5, 5.51], [0.27, 6.78, 0.48], [1.81, 0.44, 10.84], [1.94, 4.17, 3.73]], "La": [[1.95, 8.53, 9.27], [10.64, 9.88, 0.18], [2.36, 9.8, 2.15], [5.25, 1.58, 9.46], [8.12, 6.92, 9.91], [4.28, 1.58, 1.73], [0.14, 5.5, 8.11], [8.26, 6.78, 1.99], [1.77, 3.83, 11.08], [7.99, 3.83, 7.92], [3.93, 6.67, 1.15], [4.42, 1.52, 5.39], [10.58, 1.22, 8.87], [3.27, 6.86, 5.66], [11.22, 1.67, 2.16], [4.67, 5.85, 8.95], [5.88, 9.99, 3.44], [1.26, 10.35, 5.92], [9.86, 4.57, 4.67], [7.95, 0.93, 0.41], [2.27, 2.83, 7.51], [9.56, 10.0, 3.71]], "O": [[6.0, 5.57, 1.96], [0.27, 1.81, 11.1], [5.35, 2.85, 3.56], [7.78, 8.85, 2.56], [1.22, 6.19, 10.29], [9.78, 6.08, 6.59], [3.78, 11.4, 3.24], [9.55, 0.04, 6.44], [2.14, 3.03, 2.02], [0.02, 0.13, 4.21], [4.52, 2.53, 7.52], [2.09, 8.52, 4.17], [10.13, 6.38, 3.24], [9.26, 2.66, 1.19], [7.07, 6.16, 7.87], [6.63, 9.69, 7.43], [7.28, 0.66, 8.26], [8.87, 8.72, 8.48], [1.18, 8.58, 0.05], [3.84, 7.85, 10.51], [0.61, 1.15, 6.91], [8.18, 8.4, 5.61], [1.51, 6.5, 2.05], [9.39, 2.08, 3.99], [9.66, 11.32, 1.69], [0.22, 3.12, 4.21], [6.22, 3.92, 9.51], [5.56, 11.04, 5.68], [1.04, 11.34, 1.15], [9.92, 3.06, 6.71], [0.06, 7.88, 7.94], [4.65, 8.94, 1.44], [5.08, 8.55, 5.26], [2.8, 3.24, 5.18], [11.3, 8.8, 2.36], [7.65, 4.17, 3.83], [6.51, 0.81, 2.35], [5.78, 5.95, 5.38], [8.13, 5.0, 0.24], [2.91, 1.95, 10.03], [9.55, 5.07, 9.36], [10.99, 8.62, 5.21], [6.96, 1.93, 5.75], [3.55, 11.11, 0.16], [2.62, 5.37, 7.65], [9.17, 11.05, 10.17], [0.8, 10.81, 9.61], [5.92, 2.43, 0.25], [1.06, 5.75, 4.79], [6.27, 11.21, 10.62], [2.64, 8.8, 6.93], [11.23, 4.74, 0.56], [4.83, 7.68, 7.62], [9.86, 7.49, 0.19], [4.17, 10.19, 9.04], [7.78, 11.35, 4.32], [3.69, 5.38, 3.52], [0.57, 3.39, 8.99], [8.9, 2.5, 9.85], [6.02, 6.32, 10.81], [6.75, 8.82, 10.36], [3.17, 11.38, 6.59], [4.04, 4.66, 11.39]]}}, "density": {"method": "The volume that VASP's r²SCAN+rVV10 gave after the learned potential's quench.", "known_error": "It was 4% from the measured density (root mean square) in 45 oxide glasses and dense films.", "g_per_cm3": 7.41}, "thermal_conductivity": {"method": "Calculated by the harmonic theory of Allen and Feldman, in r²SCAN+rVV10 without spin, by our plane-wave PAW DFT code. That relaxed the cell's atoms again at its volume, to 0.003 eV/Å, and found its force constants by perturbation theory, at 500 eV and Γ. They were interpolated to 4×4×4 wavevectors, with the long-ranged forces of the Born charges. A mode's diffusivity sums its couplings to the others by the heat flux, and we gave that sum's delta function a Gaussian's standard deviation of 0.9 meV, which is four spacings of the lower half of the modes. The modes have Bose–Einstein statistics, and the structure is frozen at every temperature. Anharmonicity, the long free paths of sound waves, any electrons' heat and a film's interfaces are left out.", "known_error": "It usually reads low, and it failed its check on films. For about 55 bulk oxide glasses at room temperature, it gave a median 0.8 of the measured value, and 0.65 to 1.1 for eight in ten. About a quarter of those were measured as diffusivities, which we multiplied by our own heat capacities. For 19 oxide and nitride films the median was 0.8 too, but that range was 0.5 to 1.6, and it predicted the changes between one laboratory's films no better than assuming none. In–Zn and In–Ga–Zn oxides read 0.45 to 0.75, and no oxide of Hf or Zr could be checked. Other temperatures are nearly unchecked, and the cold values can be much lower still, as Si₃N₄'s was at 100 K.", "at_300_k_w_per_m_k": 0.742, "along_x_y_and_z_at_300_k_w_per_m_k": [0.767, 0.734, 0.725], "by_temperature_w_per_m_k": {"100 K": 0.407, "150 K": 0.543, "200 K": 0.637, "250 K": 0.7, "300 K": 0.742, "400 K": 0.792, "500 K": 0.819, "600 K": 0.835}}, "dielectric_response": {"method": "Perturbation theory in r²SCAN+rVV10 by our DFT code, on a shifted 2×2×2 mesh, with the ions' part from the harmonic modes at Γ. One soft mode can dominate that part in a cell.", "known_error": "These weren't themselves checked against measurements. In 356 oxide cells both constants were a median 2% above those of a method in VASP, whose static constant erred by about 25% against measured oxides. That one was 1.6 to 1.8 times too high for five of nine films with much La or Zr, and only 0.4 to 0.6 of the four highest measured constants, those of Nb₂O₅, SrTa₂O₆, LaLuO₃ and a bismuth borate.", "electronic_dielectric_constant": 4.25, "static_dielectric_constant": 24.0, "mean_born_charges_e": {"Hf": 4.75, "La": 4.15, "O": -2.58}}, "notes_on_the_results": {"remarks": ["2 of the 6 melts showed Bragg peaks at first, and ended amorphous only when cooled again, faster."]}, "run_times": ["r²SCAN+rVV10 relaxation, perturbation theory with a field and Allen–Feldman sums in our DFT code (100 atoms): 880 s on 16 vCPUs (AMD EPYC)."]}